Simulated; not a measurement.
{"formula": "Rb2Sb2Se3S", "space_group": "P1", "property": "point defect", "of": {"defect": "Co on Sb's site", "site": ["Sb", "1a", 0.5668, 0.44, 0.9929]}, "method": {"name": "r²SCAN+rVV10 supercell at one k-point, searched from several starting structures in PBEsol, corrected for its size, and set against HSE06's band edges", "program": "VASP 6.6.1, with our DFT code for the band edges and the permittivity, and pydefect 0.10.1 for the correction", "known_error": "Twenty-nine levels of Ti to Cu, nearly all in tetrahedral semiconductors, were 0.2 eV from measured ones on average, but both in gaps of over 3.5 eV were 0.8 too high; formation energies were 0.5 eV off for Schottky and Frenkel pairs, nearly all in halides, and a like calculation of neutral oxygen vacancies was 0.8 eV off."}, "notes": ["Charges from +2 to −2 were calculated, in a supercell of 48 atoms whose images lie 12.6 Å apart. There, at one mean-value k-point, away from Γ, VASP relaxed 25 defect structures with PBEsol, and then, with r²SCAN+rVV10, the best at each charge that the defect held. A relaxation stops, often at its first step in the second functional, once it is predicted to gain under 4 meV more in the first or 8 meV in the second, and that gain is counted. One that runs out of steps may have up to 50 meV left. The size correction (after Kumagai and Oba) uses a static permittivity of 5 to 32 by axis. Of two sites it is on the one that is lowest at a charge of 0, by 0.04 eV in PBEsol. Its other charges were started only there, and on another site its levels may differ.", "An electron that might trap itself beside it wasn't sought. Only the nearest neighbours are listed, so longer bonds may be left out.", "The remaining notes are on the crystal's structure and ground state.", "The gap in r²SCAN+rVV10 is typically 20 to 30% too narrow, by our tests."], "caution": "Some of these results are doubtful; see the notes after them.", "values": {"stable_charges": null, "transition_levels": null, "formation_energy_with_fermi_level_at_valence_band_top_eV": null, "formation_energy_with_fermi_level_in_mid_gap_eV": null}, "structure": {"cell": {"a": 6.63, "b": 6.794, "c": 7.117, "alpha": 113.72, "beta": 106.92, "gamma": 93.58}, "sites": [["Rb", "1a", 0, 0, 0], ["Rb", "1a", 0.3137, 0.7146, 0.4805], ["Sb", "1a", 0.5668, 0.44, 0.9929], ["Sb", "1a", 0.7319, 0.2567, 0.4662], ["Se", "1a", 0.3674, 0.2346, 0.5242], ["Se", "1a", 0.8017, 0.6285, 0.4579], ["Se", "1a", 0.9313, 0.4637, 0.9297], ["S", "1a", 0.5105, 0.0928, 0.0101]], "relaxed_in": "r²SCAN+rVV10", "starting_structure": "a calculated one from the Open Quantum Materials Database"}, "ground_state": {"method": "r²SCAN+rVV10", "program": "our DFT code", "energy_above_hull_meV_per_atom": 21, "magnetic_order": "none"}, "notes_on_the_results": {"notes": ["The band edges are HSE06's, by our DFT code, 2.1 eV apart. Aligned by the mean electrostatic potential, HSE06's valence-band top lies 0.22 eV below r²SCAN+rVV10's, and its conduction-band bottom 0.28 eV above r²SCAN+rVV10's, whose gap is 1.64 eV with the supercell's settings. These values leave out spin–orbit coupling, which narrows the ground state's gap by 0.05 eV. Unless it is said below, a deep level stays put while those edges move, so its depth changes by that edge's shift.", "The defect's levels aren't settled, since at a charge of +2 the whole cell rearranged. Started from the same rearrangement, the perfect supercell gains nothing that matters in PBEsol, so the rearrangement is the defect's own, and reaches too far for this cell.", "The study goes on without counting those runs of the defect, so none of the numbers below is settled. That leaves no calculated state at a charge of +2, though one there may be stable. It may lie far lower, so any formation energy below may be far too high, and any charge beyond those that were calculated is a guess. As the Fermi level rises through the gap, the defect's charge goes from +1 to 0, then −1. (+1/0) lies 0.10 eV above the valence-band top and 2.04 eV below the conduction-band bottom. (0/−1) lies 0.87 eV above the valence-band top and 1.27 eV below the conduction-band bottom.", "At a charge of 0, with two unpaired electrons and 94% of the atoms' spin on one Co, it has 1 S at 2.17 Å and 3 Se at 2.31 to 2.36 Å, where Sb had 1 S at 2.42 Å and 3 Se at 2.59 to 2.89 Å, and lies 0.9 Å off the site. At a charge of −1, with three unpaired electrons and 89% of the atoms' spin on one Co, it has 1 S at 2.29 Å and 3 Se at 2.45 to 2.50 Å, where Sb had 1 S at 2.42 Å and 3 Se at 2.59 to 2.89 Å, and lies 0.9 Å off the site. At a charge of +1, with three unpaired electrons and 75% of the atoms' spin on one Co, it has 1 S at 2.13 Å and 3 Se at 2.27 to 2.37 Å, where Sb had 1 S at 2.42 Å and 3 Se at 2.59 to 2.89 Å, and lies 1.0 Å off the site.", "Formation energy, not settled: 0.78 eV with the Fermi level in mid-gap (0.88 eV at the valence-band top and −0.29 eV at the conduction-band bottom), under the conditions of growth that favour the defect most, with chemical potentials, counted from the elements at 0 K, of −0.67 eV for Co and −0.41 eV for Sb, in equilibrium with solid RbSbS₂ from the Materials Project, solid RbSbSe₂ from the Materials Project, solid Co₃S₄ from the Materials Project, solid Rb₃SbS₄ from the Materials Project and solid Rb₃SbSe₃ from the Materials Project. Where the energy is below zero, the defect would form until it had moved the Fermi level. These energies put the crystal 21 meV per atom above its competing phases of other formulas, which is within the functional's error, so it is taken as level with them, which narrows the chemical potentials' range or fixes them.", "At a charge of 0 the defect can capture an electron from the conduction-band bottom, which frees 1.27 eV. Its luminescence isn't settled, since its levels aren't, so these numbers are only for information. The atoms then move, by 7.8 amu^½ Å in mass-weighted distance, and give 0.74 eV to phonons, so the emission peaks at 0.53 eV. Of that relaxation, 0.21 eV is the correction for the cell's size, mostly for the ions' polarisation beyond it. The motion and its forces are only those within the cell. By the forces that set off that motion, the phonons' mean energy is 22 meV, and so the Huang–Rhys factor is 34. That makes the band 0.30 eV wide at half its height in the cold, and 0.47 eV at 300 K. The two states' parabolas cross 0.10 eV up, which is the classical barrier to capture without light. Any error in HSE06's gap passes into these energies.", "At a charge of +2 at least one starting structure didn't settle, or rearranged the whole cell, and is left out. Where Co has a partly filled d or f shell, its levels are less sure, since r²SCAN misplaces such a shell.", "These further numbers aren't settled. A state at a charge of +2 isn't counted, since the whole cell rearranged. If it is counted, then by r²SCAN+rVV10's own states, at +2, +1, 0, −1 and −2, the uncounted state at a charge of +2 misses being stable by 0.57 eV."]}, "run_times": {"this_property": ["Our DFT code, r²SCAN single point (8 atoms, 36 k-points): 9 s on 4 vCPUs (Intel Xeon).", "Our DFT code, r²SCAN single point (8 atoms, 150 k-points): 10 s on 16 vCPUs (Intel Xeon).", "Our DFT code, r²SCAN single point with band energies (8 atoms, 36 k-points, bands at 155 k-points): 17 s on 16 vCPUs (Intel Xeon).", "Our DFT code, r²SCAN single point with band energies, 4 runs (8 atoms): from 15 s (36 k-points, bands at 15 k-points) to 26 s (36 k-points, bands at 80 k-points) on 4 vCPUs (Intel Xeon), summing to 81 s.", "Our DFT code, HSE06 single point with band energies (8 atoms, 48 k-points, bands at 3 k-points): 3.4 min on 16 vCPUs (Intel Xeon).", "Our DFT code, r²SCAN DFPT Γ-point phonons, permittivity and Born charges with their ground state (8 atoms, 4×4×4 k-mesh, further k-points of its own for the field's response): 54 s on 16 vCPUs (AMD EPYC).", "pydefect, finite-size charge corrections, 30 runs: 1 to 3 s each on 4 vCPUs, summing to 52 s.", "Its runs, timed or not, include those on the perfect crystal, and any on an element, but not those behind its hull of competing phases."]}}